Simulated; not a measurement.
{"property": "binding energies and charge levels of a defect pair", "host": "monoclinic ZrO₂", "formula": "ZrO2", "space_group": "P2_1/c", "defect": "a vacancy of O next to a vacancy of Zr", "symbol": "v_O–v_Zr", "method": "The defects' values and the gaps are calculated by DFT, and not measured. The main ones are the hybrid HSE06's, with PBE0's and r²SCAN's beside them where those were obtained. The program is the DFT code, a plane-wave PAW code, at 420 eV, with one mean-value k-point in each supercell. In every functional the cell is held at r²SCAN's lattice, and the host's sites and the distances between them are r²SCAN's. At each charge r²SCAN relaxed many starts in the small cell (sites, bonds made or broken, spins and random moves), and the best of those in the main cell. HSE06 then relaxed the best few at the charges that might be stable, with further starts where a carrier might settle on one atom. PBE0, whose gap is wider, relaxed HSE06's lowest states again. Charged cells have Kumagai and Oba's correction (Phys. Rev. B 89, 195205), by our own code, with the static permittivity. Band edges are the perfect crystal's in the same functional, a hybrid's from a coarse mesh plus r²SCAN's change to a fine one, and they aren't shifted to the measured gap. A hybrid's band edges have the atoms where its own relaxed perfect supercell has them. As a check of the size, r²SCAN's lowest structures were relaxed again in the large cell. There is no spin–orbit coupling, dispersion term or vibrational energy. Each run's spin is collinear and fixed. Open shells with no net spin were tried only on dangling bonds in a covalent crystal, or where some moments had turned over by themselves. Holes on separate anions were mostly tried only with parallel spins, so their net spin is undecided.", "known_error": "Against 60 measured levels of pairs, most of them in Si and none a deep one in an oxide, this method's HSE06 missed by 0.09 eV on average and by at most 0.42, so close levels or spins may be in the wrong order, and 14 of the 60 came out metastable or at or beyond a band's edge. Against 18 measured binding energies HSE06 missed by 0.21 eV on average and by at most 0.74, nearly always binding too strongly. Other functionals' values weren't checked against measurements. Levels in wide-gap oxides and nitrides are probably less sure, since they move with the share of exact exchange. The large cell moved about 95% of r²SCAN's levels and bindings by 0.09 eV or less, though it tends to move a layered host's further. Searching 61 defects again, with three times the random moves, found a lower state in HSE06 for 5 of them, by 0.2 to 0.5 eV, and at 7 of 183 stable charges.", "definitions": "The two parts are nearest neighbours of their kinds of site, and an interstitial lies beside its partner or on an atom beside it. A binding energy is the separate parts' energy less the pair's, so it's positive where they attract. At a fixed charge the parts share it in the cheapest way that their counted states allow, which may leave a hole (h⁺) or an electron (e⁻) to the crystal. At a given Fermi level each has its own stable charge, and electrons come and go at that level. A neutral defect is the lowest of its neutral state and its charged ones with their carriers given to the crystal, at the band's edge or self-trapped. Each charge has the lowest sites, shape and spin that were found for it, so a level may join states on unlike sites. Levels are thermodynamic. Stable charges, structures and unlabelled values are HSE06's. A level at or just beyond an edge is of a localised state, and may lie inside the real gap, above all where HSE06's is too narrow. Another functional's values are for the same charges, from its own valence band, and may lie outside its own gap. They're left out where no such state was obtained in it, or its lowest isn't counted. A state isn't counted if a carrier has over 30% of its weight spread on the far half of the atoms, so shallow, hydrogen-like levels are missing, and such a donor or acceptor shows as charged across the gap. Nor is one in which the host breaks down at an extreme charge, by joining its anions with more holes than the parts bring or by further atoms leaving their sites, though most that have a milder charge's shape do count, as do most pairs with v_O at +2. Such states weren't searched in full. A state's energy is its cell's less the perfect cell's, with its electrons exchanged at the valence band's top and no reservoir for its atoms. Its nearest atoms are in Å from its middle. An atom's moment is the spin in its share of the cell, which can be a neighbour's dangling bond's. A small v is a vacancy.", "notes_with_values_in_HSE06_unless_they_name_another_method": ["Some of these results are doubtful; see the notes after them."], "band_gap_eV": {"HSE06": 5.29, "PBE0": 6.04, "r2SCAN": 4.16}, "binding_energies": {"at_fixed_charge": [{"reaction": "v_O(+2) + v_Zr(0) → v_O–v_Zr(+2)", "binding_eV": {"HSE06": 0.85, "r2SCAN": 0.85}}, {"reaction": "v_O(+2) + v_Zr(-1) → v_O–v_Zr(+1)", "binding_eV": {"HSE06": 1.84, "PBE0": 1.85, "r2SCAN": 1.78, "r2SCAN_in_the_large_cell": 1.76}}, {"reaction": "v_O(+2) + v_Zr(-2) → v_O–v_Zr(0)", "binding_eV": {"HSE06": 2.36, "PBE0": 2.37, "r2SCAN": 2.38, "r2SCAN_in_the_large_cell": 2.39}}, {"reaction": "v_O(+2) + v_Zr(-4) → v_O–v_Zr(-2)", "binding_eV": {"HSE06": 3.06, "PBE0": 3.07, "r2SCAN": 3.04, "r2SCAN_in_the_large_cell": 3.04}}, {"reaction": "v_O(+1) + v_Zr(-4) → v_O–v_Zr(-3)", "binding_eV": {"HSE06": 1.76, "PBE0": 1.76, "r2SCAN": 1.77, "r2SCAN_in_the_large_cell": 1.75}}], "by_fermi_level_in_HSE06": [{"fermi_level": "the host's own trapped hole's", "reaction": "v_O(+2) + v_Zr(0) → v_O–v_Zr(+2)", "doubt": "Undecided, since in HSE06 it would move by -0.9 eV with the rearranged states that aren't counted.", "binding_eV": {"HSE06": 0.85}}, {"fermi_level": "mid-gap", "reaction": "v_O(+2) + v_Zr(-4) → v_O–v_Zr(-2)", "binding_eV": {"HSE06": 3.06}}, {"fermi_level": "the conduction band's bottom", "reaction": "v_O(-1) + v_Zr(-4) → v_O–v_Zr(-3) + 2 e⁻", "binding_eV": {"HSE06": 0.24}}], "between_neutral_defects_in_HSE06": {"binding_eV": {"HSE06": 6.02}, "with_their_carriers_in_the_crystal": []}, "further_apart_in_r2SCAN": {"charge": -2, "about": "Some pairings beyond nearest neighbours, on the nearest pair's kinds of site, each relaxed once at its spin, with no search. A negative energy means that it's bound more strongly.", "pairings": [{"sites_apart_Å": 3.61, "energy_above_the_nearest_pair_eV": {"r2SCAN": 1.54}}, {"sites_apart_Å": 3.75, "energy_above_the_nearest_pair_eV": {"r2SCAN": 1.88}}, {"sites_apart_Å": 3.96, "energy_above_the_nearest_pair_eV": {"r2SCAN": 1.7}}, {"sites_apart_Å": 4.31, "energy_above_the_nearest_pair_eV": {"r2SCAN": 1.79}}, {"sites_apart_Å": 4.57, "energy_above_the_nearest_pair_eV": {"r2SCAN": 1.64}}, {"sites_apart_Å": 4.91, "energy_above_the_nearest_pair_eV": {"r2SCAN": 1.67}}, {"sites_apart_Å": 5.02, "energy_above_the_nearest_pair_eV": {"r2SCAN": 1.75}}]}}, "stable_charges_in_HSE06": [2, 1, 0, -2, -3], "charge_transition_levels": [{"transition": "(+2/+1)", "above_valence_band_eV": {"HSE06": 1.0, "r2SCAN": 0.2}, "below_conduction_band_in_HSE06_eV": 4.29}, {"transition": "(+1/0)", "above_valence_band_eV": {"HSE06": 1.58, "PBE0": 1.96, "r2SCAN": 0.71, "r2SCAN_in_the_large_cell": 0.71}, "below_conduction_band_in_HSE06_eV": 3.7}, {"transition": "(0/-2)", "above_valence_band_eV": {"HSE06": 1.68, "PBE0": 2.07, "r2SCAN": 0.89, "r2SCAN_in_the_large_cell": 0.88}, "below_conduction_band_in_HSE06_eV": 3.6}, {"transition": "(-2/-3)", "above_valence_band_eV": {"HSE06": 4.99, "PBE0": 5.38, "r2SCAN": 4.13, "r2SCAN_in_the_large_cell": 4.15}, "below_conduction_band_in_HSE06_eV": 0.3}], "levels_of_metastable_charges_between": [{"transition": "(0/-1)", "above_valence_band_eV": {"HSE06": 1.98, "r2SCAN": 1.12}, "below_conduction_band_in_HSE06_eV": 3.3}, {"transition": "(-1/-2)", "above_valence_band_eV": {"HSE06": 1.38, "r2SCAN": 0.65}, "below_conduction_band_in_HSE06_eV": 3.9}], "parts_alone": {"v_O": {"stable_charges_in_HSE06": [2, 1, 0, -1], "charge_transition_levels": [{"transition": "(+2/+1)", "above_valence_band_eV": {"HSE06": 3.69, "PBE0": 4.07, "r2SCAN": 2.86, "r2SCAN_in_the_large_cell": 2.86}, "below_conduction_band_in_HSE06_eV": 1.6}, {"transition": "(+1/0)", "above_valence_band_eV": {"HSE06": 4.06, "PBE0": 4.44, "r2SCAN": 3.33, "r2SCAN_in_the_large_cell": 3.33}, "below_conduction_band_in_HSE06_eV": 1.23}, {"transition": "(0/-1)", "above_valence_band_eV": {"HSE06": 5.0, "PBE0": 5.41, "r2SCAN": 4.14, "r2SCAN_in_the_large_cell": 4.15}, "below_conduction_band_in_HSE06_eV": 0.28}], "levels_at_or_just_beyond_an_edge_in_HSE06": [{"transition": "(-1/-2)", "above_valence_band_eV": {"HSE06": 5.31, "PBE0": 5.72, "r2SCAN": 4.4, "r2SCAN_in_the_large_cell": 4.41}, "below_conduction_band_in_HSE06_eV": -0.03, "below_conduction_band_in_PBE0_eV": 0.32}]}, "v_Zr": {"stable_charges_in_HSE06": [0, -1, -4], "charge_transition_levels": [{"transition": "(0/-1)", "above_valence_band_eV": {"HSE06": 2.0, "PBE0": 2.37, "r2SCAN": 1.13, "r2SCAN_in_the_large_cell": 1.1}, "below_conduction_band_in_HSE06_eV": 3.29}, {"transition": "(-1/-4)", "above_valence_band_eV": {"HSE06": 2.05, "PBE0": 2.44, "r2SCAN": 1.25, "r2SCAN_in_the_large_cell": 1.24}, "below_conduction_band_in_HSE06_eV": 3.23}], "levels_of_metastable_charges_between": [{"transition": "(-1/-2)", "above_valence_band_eV": {"HSE06": 2.09, "PBE0": 2.48, "r2SCAN": 1.31, "r2SCAN_in_the_large_cell": 1.33}, "below_conduction_band_in_HSE06_eV": 3.19}, {"transition": "(-2/-3)", "above_valence_band_eV": {"HSE06": 2.31, "PBE0": 2.68, "r2SCAN": 1.39, "r2SCAN_in_the_large_cell": 1.36}, "below_conduction_band_in_HSE06_eV": 2.98}, {"transition": "(-3/-4)", "above_valence_band_eV": {"HSE06": 1.76, "PBE0": 2.15, "r2SCAN": 1.05, "r2SCAN_in_the_large_cell": 1.04}, "below_conduction_band_in_HSE06_eV": 3.52}]}}, "states": [{"method": "HSE06", "charge": 2, "stable_for_fermi_levels_eV": [0.0, 1.0], "net_spin_μB": 0, "structure": "One O lies between the sites, with 2 O at 1.40 to 1.42 Å and 1 Zr at 2.66 Å. A 7-fold site of Zr is empty, 1.04 Å from the O. A 4-fold site of O is empty, 2.99 Å from the O. A 3-fold site of O is empty, 1.68 Å from the O.", "energy_eV": {"HSE06": 4763.153}, "of_which_Kumagai_Oba_correction_eV": -0.337, "nearest_atoms": ["O -0.42 -0.93 -0.51", "O -0.76 -1.99 0.34", "O -0.41 -1.40 -1.85", "O -3.25 1.00 -1.30", "O 3.24 1.32 1.95", "Zr -2.04 -0.17 -2.48", "Zr -2.54 2.23 0.33", "Zr 2.86 2.13 0.08", "Zr -0.03 2.55 2.46", "O 1.68 -1.63 1.55", "Zr 2.38 -0.26 2.92", "O 2.22 -1.81 -1.38", "O 1.74 1.16 -1.43", "O 0.78 0.99 3.63", "O -1.56 1.24 1.92", "O 1.56 3.51 1.42", "O -0.77 1.29 -3.03", "O -0.70 3.07 0.47", "O -3.11 -1.69 -1.18"]}, {"method": "HSE06", "charge": 1, "stable_for_fermi_levels_eV": [1.0, 1.58], "net_spin_μB": 1, "structure": "One O lies between the sites, with 1 O at 1.30 Å and 1 Zr at 2.33 Å. A 7-fold site of Zr is empty, 1.26 Å from the O. A 3-fold site of O is empty, 1.97 Å from the O. A 3-fold site of O is empty, 1.40 Å from the O. Its largest moments, in μB, are 0.60 on O and 0.38 on O.", "energy_eV": {"HSE06": 4764.153}, "of_which_Kumagai_Oba_correction_eV": -0.22, "nearest_atoms": ["O -0.08 0.04 -0.59", "O 0.08 -0.65 -1.69", "O -2.79 1.70 -1.04", "Zr -2.10 -2.58 0.43", "Zr -2.02 2.92 0.60", "Zr -1.58 0.58 -2.28", "Zr 0.66 -2.08 2.80", "O 1.77 1.74 1.57", "O 2.08 -1.05 1.79", "O -1.11 -3.05 2.21", "O 2.68 -1.13 -1.14", "O 2.24 1.81 -1.26", "O -1.11 1.97 2.23", "O -2.57 -1.03 -0.93", "O -0.70 -3.86 -0.29", "O -0.27 1.98 -2.82", "O -0.61 -0.57 3.37", "O -0.20 3.78 0.70", "O 1.63 -3.61 1.46", "O -2.99 -0.94 1.68"], "next_state_found": {"method": "HSE06", "higher_by_eV": {"HSE06": 0.05}, "net_spin_μB": 1, "structure": "One O lies between the sites, with 1 O at 1.30 Å and 1 Zr at 2.42 Å. A 7-fold site of Zr is empty, 1.83 Å from the O. A 3-fold site of O is empty, 1.01 Å from the O. A 3-fold site of O is empty, 2.69 Å from the O. Its largest moments, in μB, are 0.55 on O and 0.41 on O."}}, {"method": "HSE06", "charge": 0, "stable_for_fermi_levels_eV": [1.58, 1.68], "net_spin_μB": 0, "structure": "One O lies between the sites, with 1 O at 1.43 Å and 2 Zr at 2.29 to 2.32 Å. A 7-fold site of Zr is empty, 2.16 Å from the O. A 3-fold site of O is empty, 1.41 Å from the O. A 3-fold site of O is empty, 3.01 Å from the O.", "energy_eV": {"HSE06": 4765.735}, "of_which_Kumagai_Oba_correction_eV": 0, "nearest_atoms": ["O -0.02 -1.25 -0.60", "O 0.05 -0.12 -1.48", "Zr -1.94 -2.09 0.33", "O -2.74 2.12 -1.04", "Zr -2.04 3.35 0.61", "Zr 0.65 -1.64 2.79", "Zr -1.58 0.95 -2.27", "Zr 1.37 -1.61 -2.42", "O -1.10 -2.59 2.19", "O 1.75 2.16 1.58", "O 2.11 -0.63 1.82", "O 2.73 -0.69 -1.08", "O 2.24 2.24 -1.25", "O -0.79 -3.68 -0.22", "O -1.13 2.40 2.23", "O -2.61 -0.54 -0.96", "O -0.27 2.38 -2.81", "O -0.31 -2.77 -2.88", "O -0.62 -0.13 3.37", "O -0.22 4.20 0.71", "O 2.05 -3.19 -1.14", "O -2.99 -0.49 1.66", "O 1.62 -3.20 1.48"], "next_state_found": {"method": "HSE06", "higher_by_eV": {"HSE06": 0.25}, "net_spin_μB": 0, "structure": "One O lies between the sites, with 1 O at 1.45 Å and 2 Zr at 2.15 to 2.31 Å. A 7-fold site of Zr is empty, 2.59 Å from the O. A 3-fold site of O is empty, 2.69 Å from the O. A 3-fold site of O is empty, 1.58 Å from the O."}}, {"method": "HSE06", "charge": -1, "stable_for_fermi_levels_eV": null, "net_spin_μB": 1, "structure": "A 3-fold site of O is empty. A 7-fold site of Zr is empty. The two empty sites are 2.07 Å apart. Its largest moments, in μB, are 0.89 on O.", "energy_eV": {"HSE06": 4767.719}, "of_which_Kumagai_Oba_correction_eV": 0.386}, {"method": "HSE06", "charge": -2, "stable_for_fermi_levels_eV": [1.68, 4.99], "net_spin_μB": 0, "structure": "A 7-fold site of Zr is empty. A 3-fold site of O is empty. The two empty sites are 2.07 Å apart.", "energy_eV": {"HSE06": 4769.104}, "of_which_Kumagai_Oba_correction_eV": 0.919, "nearest_atoms": ["O 2.80 0.98 0.92", "O 0.37 -2.13 -0.91", "Zr 2.14 2.23 -0.68", "O -0.07 -1.21 1.88", "Zr 1.56 -0.24 2.17", "O -1.63 1.06 -1.69", "O -2.63 -1.79 1.01", "O -2.11 1.16 1.15", "O -2.15 -1.72 -1.93", "O 1.26 1.31 -2.35", "O 0.31 3.07 -0.78", "O 0.44 1.41 2.72", "O 2.70 -1.68 0.86"], "next_state_found": {"method": "HSE06", "higher_by_eV": {"HSE06": 0.18}, "net_spin_μB": 0, "structure": "A 7-fold site of Zr is empty. A 3-fold site of O is empty. The two empty sites are 2.05 Å apart."}}, {"method": "HSE06", "charge": -3, "stable_for_fermi_levels_eV": [4.99, 5.29], "net_spin_μB": 1, "structure": "A 7-fold site of Zr is empty. A 3-fold site of O is empty. The two empty sites are 2.05 Å apart. Its largest moments, in μB, are 0.40 on Zr and 0.28 on Zr.", "energy_eV": {"HSE06": 4774.095}, "of_which_Kumagai_Oba_correction_eV": 1.603, "nearest_atoms": ["Zr 2.37 -1.89 -0.08", "O 1.27 1.88 0.63", "Zr -0.20 -1.42 -2.31", "O 0.25 -0.10 2.30", "O -1.36 2.39 -1.21", "O -1.76 -0.41 -1.40", "O -2.38 -0.48 1.50", "O -1.86 2.47 1.66", "O 1.55 -2.51 -1.94", "O 1.03 0.09 -2.97", "O 1.10 -3.30 0.67", "O 3.01 -0.39 1.31", "O -1.24 -2.99 -1.05", "O 3.42 -0.29 -1.30"], "next_state_found": {"method": "HSE06", "higher_by_eV": {"HSE06": 0.14}, "net_spin_μB": 1, "structure": "A 7-fold site of Zr is empty. A 3-fold site of O is empty. The two empty sites are 2.07 Å apart. Its largest moments, in μB, are 0.36 on Zr and 0.28 on Zr."}}, {"method": "HSE06", "charge": -4, "stable_for_fermi_levels_eV": null, "net_spin_μB": 0, "structure": "A 7-fold site of Zr is empty. A 3-fold site of O is empty. The two empty sites are 2.05 Å apart.", "energy_eV": {"HSE06": 4779.578}, "of_which_Kumagai_Oba_correction_eV": 2.443}, {"method": "HSE06", "charge": -5, "stable_for_fermi_levels_eV": null, "net_spin_μB": 1, "structure": "A 7-fold site of Zr is empty. A 3-fold site of O is empty. The two empty sites are 2.07 Å apart. Its largest moments, in μB, are 0.43 on Zr and 0.13 on Zr.", "energy_eV": {"HSE06": 4785.069}, "of_which_Kumagai_Oba_correction_eV": 3.322}, {"method": "HSE06", "charge": -6, "stable_for_fermi_levels_eV": null, "net_spin_μB": 0, "structure": "A 7-fold site of Zr is empty. A 3-fold site of O is empty. The two empty sites are 2.07 Å apart.", "energy_eV": {"HSE06": 4790.864}, "of_which_Kumagai_Oba_correction_eV": 4.373}], "search": {"charges_tried": [-6, -5, -4, -3, -2, -1, 0, 1, 2], "r2SCAN_relaxations_in_the_small_cell": 500, "r2SCAN_relaxations_in_the_main_cell": 48, "HSE06_relaxations": 42}, "host_crystal": {"lattice": "relaxed in r²SCAN", "primitive_cell_Å": ["5.1540 0.0000 -0.0098", "0.0000 5.2256 0.0000", "-0.8618 0.0000 5.2606"], "atoms_Å": ["Zr 0.9036 0.2201 1.5249", "Zr 3.3885 5.0055 3.7259", "Zr 3.8195 2.8328 1.0956", "Zr 0.4727 2.3927 4.1552", "O -0.1904 3.8812 2.7459", "O 4.4826 1.3444 2.5049", "O 4.0516 1.2684 5.1352", "O 0.2405 3.9572 0.1156", "O 1.6574 0.8734 3.4432", "O 2.6348 4.3522 1.8076", "O 2.2039 3.4861 4.4379", "O 2.0883 1.7394 0.8129"], "static_permittivity_in_r2SCAN_xx_yy_zz": [22.5, 21.0, 16.8], "supercells": {"small": {"atoms": 72, "nearest_image_Å": 9.6}, "main": {"atoms": 144, "nearest_image_Å": 12.5, "matrix": [[-1, -2, -1], [1, -2, 1], [-2, 1, 1]], "k_point": [0.23, -0.23, 0.208]}, "large": {"atoms": 288, "nearest_image_Å": 16}}}, "notes_on_the_results": {"notes_with_values_in_HSE06_unless_they_name_another_method": ["The perfect crystal may itself gain by joining two O atoms where the Fermi level is near the valence band, so values there may be those of a metastable host.", "v_O–v_Zr(+2) has more of the host's atoms off their sites than at -2, so its further carriers may be held by the rearranged host as much as by the defect.", "v_O–v_Zr(+2) wasn't searched in full, and its shape wasn't carried to further charges.", "v_O–v_Zr(+1) has more of the host's atoms off their sites than at -2, so its further carriers may be held by the rearranged host as much as by the defect.", "v_O–v_Zr(0) has more of the host's atoms off their sites than at -2, so its further carriers may be held by the rearranged host as much as by the defect.", "v_Zr(0) has more of the host's atoms off their sites than at -4, so its further carriers may be held by the rearranged host as much as by the defect.", "v_Zr(-1) has more of the host's atoms off their sites than at -4, so its further carriers may be held by the rearranged host as much as by the defect.", "v_Zr(-2) has more of the host's atoms off their sites than at -4, so its further carriers may be held by the rearranged host as much as by the defect.", "In r²SCAN, at some Fermi levels, the atoms of v_Zr are lower as another defect of charge +1, which isn't counted. There: One O lies 0.83 Å from a 7-fold site of Zr, with 2 O at 1.31 to 1.40 Å. A 3-fold site of O is empty, 1.84 Å from the O. Its largest moments, in μB, are 0.40 on O, 0.39 on O and 0.10 on O.", "v_Zr(+1) has a state in which atoms of the host have joined or left their sites to take the further holes, which isn't counted. It would lie under the less positive charges for a Fermi level below 0.83 eV.", "v_Zr(+2) has a state in which atoms of the host have joined or left their sites to take the further holes, which isn't counted. It would lie under the less positive charges for a Fermi level below 0.63 eV.", "In HSE06 the host traps a hole by itself, 0.21 eV from the band's edge, so a further one that a defect holds no more than 0.05 eV deeper isn't counted."]}, "run_times": ["search of many r²SCAN relaxations, four at a time, in the small cell, 15 runs (70 to 71 atoms): 800 to 1,650 s each on 16 vCPUs (AMD EPYC).", "r²SCAN relaxation, in the main cell, 57 runs: 39 to 516 s each on 8 vCPUs (AMD EPYC).", "HSE06 band edges, in the primitive cell (12 atoms): 15 s on 32 vCPUs (AMD EPYC).", "r²SCAN band edges, in the primitive cell, 2 runs (12 atoms): 4 to 33 s each on 32 vCPUs (AMD EPYC).", "HSE06 relaxation, in the main cell, 43 runs: 6 to 26 s each on one H100.", "r²SCAN relaxation, in the large cell, 5 runs: 4 to 10 s each on one H100.", "PBE0 relaxation, in the main cell, 5 runs: 5 to 11 s each on one H100.", "PBE0 band edges, in the primitive cell (12 atoms): 13 s on 32 vCPUs (AMD EPYC).", "HSE06 band edges, in the primitive cell (12 atoms): 33 s on 16 vCPUs (Intel Xeon).", "PBE0 band edges, in the primitive cell (12 atoms): 25 s on 16 vCPUs (Intel Xeon)."]}